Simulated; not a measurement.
{"formula": "HfIr4Zn2Sn", "space_group": "P4/mmm", "property": "plasma frequency and Fermi velocity", "method": {"name": "r²SCAN", "program": "The DFT code and BoltzTraP2 26.3.1", "known_error": "In our tests on 28 metals, its plasma frequencies missed the measured ones by 13% in the median and were mostly too high, most of all in the magnets Fe and FeSn, at 1.7 and 2.6 times the measured."}, "notes": ["BoltzTraP2 interpolated the bands from 390 irreducible k-points. The sums over the Fermi surface are at 300 K, without spin–orbit coupling. The plasma frequency is Drude's, unscreened. All electrons are taken to have one mean free path λ, which isn't calculated. Correlations that make electrons heavier are left out."], "values": {"plasma_frequency_eV": 4.07, "rms_fermi_velocity_1e5_m_per_s": 6.18, "resistivity_times_mean_free_path_1e-16_ohm_m2": 19.9, "lowest_plasma_frequency_eV": 3.55, "highest_plasma_frequency_eV": 4.96, "resistivity_times_mean_free_path_along_best_axis_1e-16_ohm_m2": 12.2, "resistivity_times_mean_free_path_along_worst_axis_1e-16_ohm_m2": 29.1}, "structure": {"cell": {"a": 4.241, "c": 6.815}, "sites": [["Hf", "1a", 0, 0, 0], ["Ir", "4i", 0, 0.5, 0.2536], ["Zn", "1b", 0, 0, 0.5], ["Zn", "1c", 0.5, 0.5, 0], ["Sn", "1d", 0.5, 0.5, 0.5]], "relaxed_in": "r²SCAN", "starting_structure": "a calculated one from the Open Quantum Materials Database"}, "ground_state": {"method": "r²SCAN", "program": "dft", "energy_above_hull_meV_per_atom": 55, "magnetic_order": "none"}, "notes_on_the_results": {"notes": ["The plasma frequency is 3.55 eV in the ab plane and 4.96 along c, with a root mean square of 4.07. On their own k-mesh, these sums have 0.25 states per eV and atom at the Fermi level.", "The resistivity times λ is 29.1 × 10⁻¹⁶ Ω m² in the ab plane and 12.2 along c, with a harmonic mean of 19.9."]}, "run_times": {"this_property": ["r²SCAN single point with band energies, 2 runs (8 atoms, 384 k-points): 14 s (bands at 72 k-points) and 16 s (bands at 168 k-points) on 4 vCPUs (AMD EPYC).", "r²SCAN single point with band energies, 3 runs (8 atoms, 384 k-points): from 10 s (bands at 390 k-points) to 15 s (bands at 320 k-points) on 16 vCPUs (AMD EPYC), summing to 38 s.", "BoltzTraP2, band interpolation and Boltzmann transport, 3 runs (8 atoms, 6 bands): from 7 s (72 irreducible k-points) to 14 s (390 irreducible k-points) on 4 vCPUs (AMD EPYC), summing to 29 s.", "Together these used 14 vCPU-minutes."]}}